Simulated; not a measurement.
{"material": "amorphous Si₅₁Li₃₃B₁₆ oxide", "nominal_atomic_percent": {"B": 6.6, "Li": 13.61, "O": 58.76, "Si": 21.03}, "how_its_cells_were_made": "The learned potential PET-MAD-S 1.6 cooled 6 melts of about 99 atoms (starting temperature 3900 to 4200 K) at 110 to 120 K/ps, with its pressure corrected to DFT's, to 45% of their starting temperature, and then to 300 K in a few ps. VASP, in r²SCAN+rVV10 without spin, then relaxed each glass's atoms and volume at 0 K. Springs kept the hot anions from pairing. So fast a quench leaves more disorder than a real glass has, and the composition may really crystallise or unmix.", "cell": "Number 1 of 6. One cell's values scatter about the glass's.", "atoms_in_the_cell": {"B": 7, "Li": 13, "O": 59, "Si": 21}, "structure": {"method": "A learned potential's quench, last relaxed in r²SCAN+rVV10 by our DFT code.", "cubic_cell_side_angstrom": 10.921, "positions_angstrom": {"B": [[8.65, 2.69, 5.68], [4.18, 8.01, 6.14], [8.74, 3.43, 9.38], [4.21, 2.28, 0.37], [4.54, 6.47, 8.01], [0.77, 5.03, 8.81], [6.29, 10.1, 8.81]], "Li": [[5.15, 0.89, 6.47], [6.5, 8.05, 4.16], [4.82, 10.89, 10.75], [2.51, 7.44, 3.99], [8.51, 9.55, 4.45], [5.22, 3.93, 7.19], [4.48, 5.05, 10.18], [5.12, 5.53, 3.71], [3.25, 1.22, 2.58], [0.48, 2.36, 2.3], [8.2, 6.72, 2.97], [1.68, 0.87, 0.55], [2.35, 4.03, 3.7]], "O": [[9.26, 3.86, 6.0], [3.59, 1.13, 0.59], [8.96, 0.76, 0.27], [6.65, 10.85, 7.56], [5.22, 2.7, 5.89], [4.51, 10.26, 2.9], [1.06, 2.63, 0.56], [10.75, 6.1, 4.73], [5.59, 2.35, 0.49], [4.36, 8.33, 4.81], [4.73, 6.87, 6.65], [9.26, 6.37, 6.82], [10.35, 6.44, 2.24], [8.27, 1.82, 6.66], [9.02, 0.28, 8.64], [9.01, 10.26, 6.26], [4.81, 9.98, 8.91], [1.95, 5.12, 0.96], [1.34, 0.54, 2.47], [2.24, 9.43, 3.99], [0.35, 0.27, 9.84], [7.64, 3.21, 10.14], [7.76, 3.09, 1.83], [3.98, 0.11, 5.37], [6.25, 3.96, 3.83], [3.25, 5.75, 3.33], [6.43, 7.34, 10.92], [3.59, 3.45, 10.87], [1.69, 4.25, 9.41], [0.02, 9.05, 2.69], [0.02, 8.04, 0.28], [0.44, 4.0, 3.23], [3.98, 7.41, 8.9], [0.63, 10.56, 7.26], [6.18, 4.89, 0.66], [6.97, 8.82, 8.82], [3.77, 2.85, 3.52], [0.04, 10.71, 4.67], [8.76, 4.9, 3.39], [1.93, 7.46, 2.01], [0.34, 6.18, 9.41], [3.4, 8.84, 6.89], [4.21, 6.45, 0.94], [4.86, 5.26, 8.39], [5.98, 1.44, 3.62], [8.84, 7.12, 9.79], [2.28, 9.55, 9.16], [8.21, 9.19, 0.24], [0.27, 4.67, 7.59], [6.84, 9.85, 4.04], [8.55, 7.67, 4.56], [6.75, 0.0, 1.62], [10.7, 8.73, 8.8], [6.62, 10.92, 10.0], [6.31, 6.72, 2.65], [8.4, 2.45, 4.35], [10.77, 8.38, 5.91], [8.71, 4.47, 8.51], [9.84, 2.61, 9.46]], "Si": [[0.94, 10.24, 3.38], [5.83, 6.41, 1.17], [6.8, 3.39, 0.57], [5.15, 2.67, 4.3], [0.77, 10.0, 8.78], [9.62, 4.85, 7.22], [1.96, 3.78, 0.03], [10.4, 5.22, 3.39], [0.33, 7.73, 1.81], [6.07, 10.84, 3.1], [2.87, 6.12, 1.82], [8.18, 0.33, 7.26], [9.75, 7.16, 5.47], [10.42, 7.48, 9.79], [7.59, 8.1, 10.12], [9.81, 1.03, 9.83], [10.63, 9.98, 6.07], [7.64, 10.71, 0.32], [3.79, 9.89, 4.35], [3.64, 8.95, 8.5], [7.77, 3.59, 3.37]]}}, "density": {"method": "The volume that VASP's r²SCAN+rVV10 gave after the learned potential's quench.", "known_error": "It was 4% from the measured density (root mean square) in 45 oxide glasses and dense films.", "g_per_cm3": 2.17}, "thermal_conductivity": {"method": "Calculated by the harmonic theory of Allen and Feldman, in r²SCAN+rVV10 without spin, by our plane-wave PAW DFT code. That relaxed the cell's atoms again at its volume, to 0.003 eV/Å, and found its force constants by perturbation theory, at 500 eV and Γ. They were interpolated to 4×4×4 wavevectors, with the long-ranged forces of the Born charges. A mode's diffusivity sums its couplings to the others by the heat flux, and we gave that sum's delta function a Gaussian's standard deviation of 1.5 meV, which is four spacings of the lower half of the modes. The modes have Bose–Einstein statistics, and the structure is frozen at every temperature. Anharmonicity, the long free paths of sound waves, any electrons' heat and a film's interfaces are left out.", "known_error": "It usually reads low, and it failed its check on films. For about 55 bulk oxide glasses at room temperature, it gave a median 0.8 of the measured value, and 0.65 to 1.1 for eight in ten. About a quarter of those were measured as diffusivities, which we multiplied by our own heat capacities. For 19 oxide and nitride films the median was 0.8 too, but that range was 0.5 to 1.6, and it predicted the changes between one laboratory's films no better than assuming none. In–Zn and In–Ga–Zn oxides read 0.45 to 0.75, and no oxide of Hf or Zr could be checked. Other temperatures are nearly unchecked, and the cold values can be much lower still, as Si₃N₄'s was at 100 K.", "at_300_k_w_per_m_k": 0.839, "along_x_y_and_z_at_300_k_w_per_m_k": [0.88, 0.859, 0.779], "by_temperature_w_per_m_k": {"100 K": 0.399, "150 K": 0.567, "200 K": 0.687, "250 K": 0.774, "300 K": 0.839, "400 K": 0.928, "500 K": 0.983, "600 K": 1.02}}, "dielectric_response": {"method": "Perturbation theory in r²SCAN+rVV10 by our DFT code, on a shifted 2×2×2 mesh, with the ions' part from the harmonic modes at Γ. One soft mode can dominate that part in a cell.", "known_error": "These weren't themselves checked against measurements. In 356 oxide cells both constants were a median 2% above those of a method in VASP, whose static constant erred by about 25% against measured oxides. That one was 1.6 to 1.8 times too high for five of nine films with much La or Zr, and only 0.4 to 0.6 of the four highest measured constants, those of Nb₂O₅, SrTa₂O₆, LaLuO₃ and a bismuth borate.", "electronic_dielectric_constant": 2.23, "static_dielectric_constant": 4.84, "mean_born_charges_e": {"B": 2.17, "Li": 1.03, "O": -1.6, "Si": 3.13}}, "run_times": ["r²SCAN+rVV10 relaxation, perturbation theory with a field and Allen–Feldman sums in our DFT code (100 atoms): 365 s on 16 vCPUs (AMD EPYC)."]}